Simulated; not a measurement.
{"formula": "Na3B5O9·H2O", "space_group": "Pca2_1", "property": "band gap", "method": {"name": "HSE06, without phonons or spin–orbit coupling, but for the values that name the coupling", "program": "dft"}, "values": {"band_gap_eV": 6.55, "gap_type": "direct", "valence_top_at": "Γ", "conduction_bottom_at": "Γ", "least_direct_gap_eV": 6.55, "band_gap_with_spin_orbit_eV": 6.55}, "structure": {"cell": {"a": 11.214, "b": 6.035, "c": 11.093}, "sites": [["Na", "4a", 0.0719, 0.0251, 0], ["Na", "4a", 0.1381, 0.4151, 0.4932], ["Na", "4a", 0.2435, 0.1502, 0.2502], ["H", "4a", 0.1824, 0.9053, 0.4262], ["H", "4a", 0.1814, 0.9157, 0.5682], ["B", "4a", 0.0405, 0.8288, 0.24], ["B", "4a", 0.0403, 0.7756, 0.7511], ["B", "4a", 0.0875, 0.4338, 0.8705], ["B", "4a", 0.1044, 0.5381, 0.0916], ["B", "4a", 0.2475, 0.6363, 0.2558], ["O", "4a", 0.0062, 0.6162, 0.8312], ["O", "4a", 0.0326, 0.7137, 0.1207], ["O", "4a", 0.0425, 0.0721, 0.2131], ["O", "4a", 0.0623, 0.2207, 0.8129], ["O", "4a", 0.0659, 0.3995, 0.0017], ["O", "4a", 0.1526, 0.7768, 0.2996], ["O", "4a", 0.1548, 0.7844, 0.7081], ["O", "4a", 0.203, 0.0026, 0.4964], ["O", "4a", 0.2094, 0.4976, 0.1502], ["O", "4a", 0.2112, 0.4957, 0.8522]], "relaxed_in": "r²SCAN", "starting_structure": "a calculated one from the Materials Project"}, "ground_state": {"method": "r²SCAN", "program": "dft", "energy_above_hull_meV_per_atom": 0, "band_gap_eV": 5.38, "magnetic_order": "none"}, "notes_on_the_results": {"notes": ["Spin–orbit coupling doesn't change the gap in r²SCAN on this structure, and so is taken not to change HSE06's."], "on_the_method": {"known_error": "In our tests on 19 crystals other than halides to which it gave over 6 eV, HSE06 missed the measured gap, mostly an edge of absorption, by 0.65 eV on average, and was usually too narrow."}}, "run_times": {"this_property": ["HSE06 single point with band energies (80 atoms, 12 k-points, bands at 6 k-points): 49 s on 32 vCPUs (AMD EPYC).", "r²SCAN+SOC single point with band energies (80 atoms, 12 k-points, with a search for the band edges over many further k-points): 7.1 min on 16 vCPUs (AMD EPYC).", "Together these used 2.3 vCPU-hours.", "Of these, the runs added for a study of the band edges with spin–orbit coupling (methods run: r²SCAN+SOC) used 1.9 vCPU-hours.", "A calculation may also rest on runs that weren't added for it."]}}